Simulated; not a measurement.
{"material": "amorphous SiO₂/largely crystalline HfO₂ with an oxide layer of 50% Ac and 50% Hg", "family": "dipole layers between amorphous silica and largely crystalline hafnia", "design": {"dopant": "Hg", "codopant": "Ac", "share": 50}, "added_cations_1e14_per_cm2": {"Ac": 3.63, "Hg": 3.63}, "method": "Learned potentials made this structure. NEP89 quenched the two films, and PET-MAD relaxed them, and then, with every mass set to 25 u, melted the middle of the stack at 5000 K, held it at 3200 K for 4.5 ps, cooled it to 1400 K in 9 ps and then to 100 K, and relaxed it. r²SCAN at 500 eV (PAW, Γ point, dipole correction) then relaxed it for up to 12 steps, towards 0.12 eV/Å. Atoms tagged 0 stayed where the potentials put them, and those tagged 2 moved as one body. The undoped stacks' and crystalline oxides' values were calculated beforehand in the DFT code, with the same PAW files. A threshold shift is the vacuum step of a blank, which is the same stack with a layer of HfO₂, less this stack's.", "check_against_measurements": "This method missed its check: for six elements, differences between mean shifts were 0.32 V off, where 0.25 was allowed and predicting no change gives 0.44. That supports a large change's direction, and not its size. The other quantities are unchecked. No measured shift was compared for Ac. No measured shift was compared for Hg.", "limits": "There is no silicon channel, gate metal or fixed charge, and the layer was put at the interface by hand. The potentials have no explicit long-range electrostatics. PET-MAD's energies favour large dipoles more than r²SCAN's do, so it probably exaggerates differences between layers. The slab's free faces can set its gap. The melt's height is fixed by an assumed volume for each oxide, which the added thickness mostly repeats.", "note": "This is one small glass. Its step scatters from glass to glass by 0.6 to 1.2 V, depending on the layer, so only the mean of many is a prediction. A state's shares are as the DFT code divides it among the atoms, and another division would give other shares.", "zero_of_the_shifts": "The blank only adds HfO₂ to HfO₂, which should shift nothing, yet its vacuum step lies 0.26 ± 0.05 V from that of the stack with no layer, for an unknown cause. So the zero of these shifts is unsure by about that much, and those from the blank were mostly more negative than the measured ones.", "left_out_of_the_mean_because": "the gap was under 0.2 eV", "r2SCAN": {"vacuum_step_hafnia_less_silica_eV": -1.052, "slab_gap_eV": 0.056, "highest_filled_state_shares": {"O": 0.62, "Si": 0.02, "Hf": 0.01, "Hg": 0.34, "Ac": 0.01}, "lowest_empty_state_shares": {"O": 0.84, "Si": 0.01, "Hf": 0.03, "Hg": 0.11, "Ac": 0.02}, "threshold_shift_V": -0.376, "largest_force_left_eV_per_angstrom": 0.448, "dopants": {"Ac": {"effective_coordination_number": 6.06, "oxygen_bond_angstrom": 2.517, "share_of_its_oxygens_on_Si": 0.64, "share_of_its_oxygens_on_Hf": 0.45}, "Hg": {"effective_coordination_number": 2.98, "oxygen_bond_angstrom": 2.285, "share_of_its_oxygens_on_Si": 0.92, "share_of_its_oxygens_on_Hf": 0.08}}, "Si_O_Si_bridges": 38, "oxygens_on_one_Si": 20, "O_O_bonds": 0}, "structure_from_the_learned_potentials": {"cell_angstrom": [10.5, 10.5, 30.0], "elements": "O Si Si Si O O O Si O O O Si Si O Si O Si Si Si O Si O O Si O O O Si Si O O O O O Si O O Si O O Si O O O O Si O O Si O O O O Si O Si O O O Si Si O O Si O O O O O O O O O O O O O O O Hf O O O Hf O O O Hf O O Hf O Hf O O O O Hf O O O Hf O O Hf O O Hf Hf Hf O O O Hf O Hf O O O O O Hf Hf Hf Hf O O O Hf Hf O O Hf O O O Hf Hf Hf O Hf O O O Hg O O O Ac Ac Ac O Hg Hg Hg O Ac O O O O O", "tags": "001111000001101110010001101001100011101001111100110101001111100011011110122121111112121212212111211222211221211221212212121221111222122211212221111111111111111111", "positions_angstrom": [[3.377, 3.662, 6.106], [4.443, 4.417, 7.09], [7.402, 6.814, 9.118], [5.431, 2.226, 14.148], [1.34, 5.18, 17.302], [9.88, 5.454, 12.24], [4.053, 10.207, 8.554], [3.452, 9.07, 7.552], [10.32, 10.194, 5.919], [0.429, 7.787, 7.202], [9.6, 4.135, 7.417], [3.746, 8.562, 12.379], [4.002, 0.169, 10.148], [0.727, 4.237, 5.462], [4.791, 5.535, 19.623], [6.333, 2.563, 12.85], [2.401, 3.904, 17.124], [1.226, 7.245, 8.551], [0.24, 4.218, 8.536], [5.639, 6.538, 15.253], [5.361, 7.169, 7.034], [0.87, 9.965, 8.374], [9.397, 2.346, 5.428], [9.491, 8.604, 10.21], [0.535, 1.746, 9.952], [4.699, 8.564, 6.647], [8.003, 3.739, 11.538], [9.644, 3.925, 5.83], [10.428, 0.563, 9.049], [3.139, 9.288, 13.695], [9.402, 10.245, 9.961], [4.219, 6.012, 6.967], [7.773, 5.666, 8.062], [6.551, 6.678, 6.042], [1.72, 1.933, 11.024], [5.325, 4.04, 10.918], [9.929, 4.164, 9.928], [0.819, 9.331, 6.874], [3.923, 4.405, 17.087], [2.749, 7.837, 8.389], [1.814, 3.294, 6.308], [8.331, 8.128, 9.163], [4.892, 3.664, 14.655], [2.551, 0.546, 10.804], [10.377, 1.464, 18.814], [6.116, 6.764, 13.689], [6.019, 4.172, 6.697], [0.948, 5.666, 8.647], [6.417, 0.375, 16.298], [4.767, 1.628, 10.023], [9.992, 1.498, 7.796], [9.372, 8.31, 11.747], [1.41, 1.772, 5.898], [4.26, 3.189, 10.034], [2.364, 9.515, 6.423], [7.235, 5.285, 6.552], [4.958, 7.558, 12.883], [2.763, 3.162, 10.719], [0.404, 7.883, 9.796], [8.987, 4.945, 11.021], [6.476, 3.976, 12.067], [4.112, 3.984, 8.614], [5.928, 7.349, 8.562], [10.37, 1.303, 6.214], [6.086, 9.529, 15.47], [0.99, 2.087, 12.443], [1.483, 3.366, 7.906], [5.136, 0.577, 17.264], [4.497, 9.537, 11.207], [7.833, 6.02, 10.488], [2.642, 7.665, 11.622], [8.346, 4.826, 5.436], [2.977, 0.966, 19.051], [3.252, 5.408, 22.754], [10.251, 0.157, 22.751], [7.396, 4.538, 20.337], [6.751, 7.936, 22.564], [4.7, 3.96, 20.073], [4.9, 9.189, 20.831], [3.3, 7.977, 20.332], [5.076, 6.601, 20.864], [1.438, 1.461, 20.993], [9.883, 7.81, 15.564], [10.252, 3.934, 24.14], [4.074, 8.742, 18.535], [8.5, 2.641, 24.511], [7.152, 2.34, 18.517], [1.501, 1.271, 23.034], [9.907, 4.403, 19.496], [5.001, 7.893, 24.519], [3.252, 3.933, 24.136], [6.498, 1.737, 15.334], [5.003, 1.27, 23.034], [10.324, 6.829, 18.749], [1.407, 6.8, 20.905], [6.722, 10.322, 19.499], [3.25, 2.682, 22.55], [8.562, 0.445, 18.933], [5.917, 5.702, 18.502], [1.505, 5.081, 24.57], [3.251, 0.155, 22.748], [8.502, 6.526, 23.051], [1.501, 2.64, 24.504], [2.139, 3.39, 18.66], [0.761, 7.03, 16.61], [8.502, 10.337, 24.568], [10.252, 5.41, 22.758], [6.958, 8.556, 20.551], [10.251, 9.19, 24.146], [1.307, 10.389, 18.299], [1.642, 9.179, 20.064], [5.002, 2.639, 24.506], [10.244, 2.686, 22.552], [8.278, 5.811, 19.117], [5.002, 5.08, 24.569], [10.27, 8.242, 20.3], [10.243, 7.937, 22.565], [8.499, 7.894, 24.526], [4.917, 1.538, 20.802], [6.75, 2.684, 22.551], [3.28, 6.12, 19.256], [8.501, 1.274, 23.036], [6.658, 2.792, 20.36], [5.004, 6.522, 23.047], [6.753, 3.933, 24.139], [8.729, 9.563, 20.697], [7.466, 7.734, 18.825], [9.96, 9.472, 18.536], [4.75, 0.012, 19.189], [3.252, 9.189, 24.143], [6.754, 5.409, 22.756], [1.503, 10.336, 24.564], [10.384, 2.702, 20.449], [5.0, 10.336, 24.565], [1.499, 7.894, 24.518], [8.503, 5.082, 24.572], [1.249, 5.321, 19.435], [3.053, 2.579, 20.372], [6.752, 9.188, 24.145], [1.783, 8.426, 17.403], [1.502, 6.523, 23.048], [6.752, 0.156, 22.751], [3.249, 7.934, 22.562], [8.596, 6.937, 20.929], [9.149, 1.374, 12.519], [8.19, 5.522, 17.132], [4.313, 1.162, 13.911], [1.559, 3.996, 20.922], [6.263, 4.088, 16.768], [3.824, 8.537, 15.975], [2.087, 1.159, 14.419], [2.017, 3.105, 15.795], [0.966, 6.696, 12.135], [8.179, 9.514, 13.142], [3.406, 5.126, 14.724], [7.86, 0.096, 17.004], [7.766, 7.875, 16.357], [7.474, 7.608, 13.826], [2.249, 6.748, 15.196], [8.509, 1.77, 20.79], [6.378, 5.298, 12.987], [1.777, 0.216, 16.448]]}, "structure_after_r2SCAN": {"cell_angstrom": [10.5, 10.5, 30.0], "elements": "O Si Si Si O O O Si O O O Si Si O Si O Si Si Si O Si O O Si O O O Si Si O O O O O Si O O Si O O Si O O O O Si O O Si O O O O Si O Si O O O Si Si O O Si O O O O O O O O O O O O O O O Hf O O O Hf O O O Hf O O Hf O Hf O O O O Hf O O O Hf O O Hf O O Hf Hf Hf O O O Hf O Hf O O O O O Hf Hf Hf Hf O O O Hf Hf O O Hf O O O Hf Hf Hf O Hf O O O Hg O O O Ac Ac Ac O Hg Hg Hg O Ac O O O O O", "tags": "001111000001101110010001101001100011101001111100110101001111100011011110122121111112121212212111211222211221211221212212121221111222122211212221111111111111111111", "positions_angstrom": [[3.377, 3.662, 6.106], [4.443, 4.417, 7.09], [7.386, 6.783, 9.143], [5.598, 1.982, 14.263], [1.718, 4.79, 17.351], [9.96, 5.489, 12.153], [4.053, 10.207, 8.554], [3.452, 9.07, 7.552], [10.32, 10.194, 5.919], [0.429, 7.787, 7.202], [9.6, 4.135, 7.417], [3.899, 8.416, 12.3], [4.041, 0.125, 10.146], [0.727, 4.237, 5.462], [5.144, 5.166, 19.676], [6.261, 2.361, 12.818], [2.635, 3.389, 17.247], [1.226, 7.245, 8.551], [0.24, 4.218, 8.536], [5.758, 6.498, 15.265], [5.361, 7.169, 7.034], [0.87, 9.965, 8.374], [9.397, 2.346, 5.428], [9.49, 8.629, 10.229], [0.601, 1.687, 9.978], [4.699, 8.564, 6.647], [8.031, 3.72, 11.669], [9.644, 3.925, 5.83], [10.428, 0.563, 9.049], [3.159, 9.131, 13.554], [9.385, 10.247, 9.94], [4.219, 6.012, 6.967], [7.773, 5.666, 8.062], [6.551, 6.678, 6.042], [1.788, 1.893, 11.041], [5.417, 3.923, 10.845], [9.898, 4.12, 9.913], [0.819, 9.331, 6.874], [4.187, 3.758, 17.229], [2.749, 7.837, 8.389], [1.814, 3.294, 6.308], [8.318, 8.093, 9.24], [5.202, 3.422, 14.853], [2.625, 0.496, 10.877], [10.695, 1.153, 18.814], [6.237, 6.585, 13.691], [6.019, 4.172, 6.697], [0.948, 5.666, 8.647], [6.974, 0.059, 16.15], [4.804, 1.574, 9.998], [9.992, 1.498, 7.796], [9.386, 8.43, 11.802], [1.41, 1.772, 5.898], [4.297, 3.134, 9.994], [2.364, 9.515, 6.423], [7.235, 5.285, 6.552], [5.223, 7.649, 12.952], [2.811, 3.119, 10.688], [0.403, 7.883, 9.829], [8.981, 4.9, 11.033], [6.456, 3.809, 12.082], [4.112, 3.984, 8.614], [5.928, 7.349, 8.562], [10.37, 1.303, 6.214], [6.838, 9.407, 14.993], [1.149, 2.056, 12.495], [1.483, 3.366, 7.906], [5.668, -0.211, 17.078], [4.569, 9.442, 11.14], [7.808, 5.962, 10.504], [2.936, 7.339, 11.575], [8.346, 4.826, 5.436], [3.479, 0.69, 18.981], [3.617, 4.994, 22.787], [10.616, -0.257, 22.784], [7.73, 4.12, 20.286], [7.116, 7.521, 22.597], [5.053, 3.596, 20.152], [5.267, 8.818, 20.8], [3.661, 7.605, 20.383], [5.454, 6.236, 20.901], [1.807, 1.03, 20.94], [10.272, 7.3, 15.678], [10.617, 3.52, 24.173], [4.284, 8.403, 18.556], [8.865, 2.226, 24.544], [7.264, 1.8, 18.583], [1.866, 0.857, 23.067], [10.273, 4.062, 19.562], [5.365, 7.479, 24.552], [3.617, 3.518, 24.17], [6.83, 1.5, 15.328], [5.368, 0.856, 23.067], [10.792, 6.507, 18.77], [1.77, 6.445, 20.952], [7.119, 9.813, 19.451], [3.615, 2.267, 22.583], [8.923, 0.026, 18.996], [6.224, 5.37, 18.531], [1.87, 4.666, 24.604], [3.616, -0.26, 22.781], [8.866, 6.112, 23.084], [1.866, 2.226, 24.538], [2.332, 2.974, 18.812], [1.17, 6.709, 16.756], [8.867, 9.923, 24.601], [10.617, 4.996, 22.791], [7.326, 8.11, 20.58], [10.615, 8.776, 24.179], [1.676, 10.187, 18.59], [2.011, 8.834, 20.135], [5.366, 2.225, 24.539], [10.609, 2.271, 22.586], [8.67, 5.413, 19.154], [5.367, 4.665, 24.602], [10.627, 7.864, 20.392], [10.607, 7.523, 22.598], [8.864, 7.48, 24.559], [5.289, 1.111, 20.837], [7.115, 2.269, 22.584], [3.628, 5.737, 19.324], [8.866, 0.859, 23.069], [6.99, 2.38, 20.445], [5.368, 6.108, 23.08], [7.118, 3.518, 24.172], [9.064, 9.16, 20.784], [7.888, 7.335, 18.833], [10.378, 9.142, 18.68], [5.183, -0.397, 19.146], [3.616, 8.774, 24.176], [7.118, 4.994, 22.789], [1.868, 9.921, 24.598], [10.767, 2.354, 20.492], [5.365, 9.921, 24.599], [1.864, 7.48, 24.551], [8.868, 4.667, 24.605], [1.62, 4.945, 19.521], [3.446, 2.213, 20.442], [7.116, 8.774, 24.178], [2.096, 8.43, 17.296], [1.866, 6.109, 23.081], [7.117, -0.259, 22.784], [3.614, 7.519, 22.596], [8.97, 6.53, 20.95], [9.161, 1.244, 12.636], [8.534, 5.109, 17.183], [4.447, 0.914, 14.232], [1.92, 3.629, 21.036], [6.59, 3.597, 16.972], [4.188, 8.514, 15.799], [2.094, 0.805, 14.337], [2.116, 2.441, 16.072], [1.188, 6.471, 11.991], [8.108, 9.221, 13.231], [3.781, 4.889, 14.99], [8.351, -0.207, 16.954], [8.056, 7.373, 16.342], [7.763, 7.082, 13.756], [2.674, 6.531, 15.388], [8.868, 1.382, 20.776], [6.154, 5.111, 12.987], [2.084, -0.262, 16.557]]}, "run_times": ["melt and quench of 2 cells with the learned potential PET-MAD, 64 runs (162 atoms): 2,187 to 12,971 s each on 4 vCPUs (AMD EPYC, Intel Xeon).", "r²SCAN relaxation, 117 runs (162 atoms): 395 to 4,771 s each on 16 vCPUs (AMD EPYC, Intel Xeon).", "HSE06 single point (162 atoms): 1,364 s on 16 vCPUs (AMD EPYC)."]}